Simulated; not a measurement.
{"material": "amorphous Al₀.₅Ta₀.₅O₁.₄₅N₀.₃₆ on InP", "family": "amorphous insulators on silicon, germanium and other cubic channels", "design": {"channel": "InP", "host": "Al", "guest": "Ta", "share": 0.5, "nitrogen": 0.2}, "what": "one cell of amorphous Al₀.₅Ta₀.₅O₁.₄₅N₀.₃₆", "formula": "Al19Ta19N14O55", "method": "Quenched from the melt with the learned potential PET-MAD, which also gave the vibrations, and relaxed with its cell in r²SCAN (our DFT code). The gap with vibrations is from one snapshot, so its difference from the gap at rest is noisy. A gap is at Γ. It passes over one filled level for every 20 anions, and up to as many empty ones that are spread over fewer than ten atoms. The optical permittivity is from r²SCAN in VASP.", "check_against_measurements": {"summary": "This method failed its check, against internal photoemission from one group on 12 channels and photoemission from seven groups on silicon. Between channels, a change in the insulator's conduction edge over the channel's valence edge was 0.68 eV off (root mean square), where 0.5 was allowed and predicting no change gives 0.70. A change of insulator was 0.69 eV off for electrons, against 0.64, and 0.87 for holes, against 0.92. Without silica, both were about twice as far off as predicting no change. Against internal photoemission, the conduction edges of insulators other than silica lay 0.5 eV too low on silicon, on average, and 0.5 eV too high on germanium. Barriers for holes were 0.7 eV too high on average, and Al₂O₃'s and HfO₂'s on silicon 0.9 to 2.3 eV too high. Nine of the alloy channels weren't compared, SiGe among them. The channel's gap, which the barrier for electrons subtracts, is unchecked, as are the density, the permittivity and the bonds.", "properties": {}}, "caveats": ["By our own rule, a cell is partly crystallised if its cations' strongest Bragg peak is over half a perfect crystal's. Glassy ones have 0.15 to 0.4 of it, and some lie between.", "The hybrid's gaps of these glasses can miss those of real films by about 2 eV either way. Silica's is 9.9 eV against a measured 8.9 (Afanas'ev and Stesmans, 2000)."], "quench_ps": 14.4, "partly_crystallised": false, "density_g_cm3": 5.746, "optical_permittivity_zz": 3.812, "gap_ev": {"r2scan": 3.215, "hse06": 4.08, "dielectric_dependent_pbe0": 4.937, "dielectric_dependent_pbe0_with_vibrations": 4.717}, "cations": {"Al": {"anions_around": 4.316, "median_bond_angstrom": 1.792}, "Ta": {"anions_around": 5.263, "median_bond_angstrom": 1.963}}, "largest_force_left_ev_angstrom": 0.043, "structure_from_learned_potential": {"lattice_angstrom": [[11.336, 0.0, 0.0], [0.0, 11.336, 0.0], [0.0, 0.0, 11.336]], "sites_fractional": [["O", 0.1156, 0.614, 0.4824], ["O", 0.0372, 0.5633, 0.7146], ["O", 0.9645, 0.6517, 0.3029], ["O", 0.2658, 0.6048, 0.856], ["N", 0.8972, 0.2685, 0.7756], ["O", 0.3361, 0.7075, 0.4769], ["Al", 0.2638, 0.5664, 0.4954], ["Al", 0.5994, 0.5491, 0.9077], ["Ta", 0.173, 0.841, 0.134], ["Al", 0.2355, 0.3252, 0.9405], ["Al", 0.9814, 0.184, 0.9098], ["Al", 0.8886, 0.15, 0.6594], ["Ta", 0.5318, 0.3345, 0.1248], ["N", 0.4354, 0.4402, 0.2216], ["O", 0.9976, 0.1601, 0.1914], ["O", 0.9946, 0.0294, 0.8787], ["Al", 0.9912, 0.571, 0.5694], ["O", 0.7938, 0.946, 0.4708], ["O", 0.5039, 0.0522, 0.6572], ["Ta", 0.1366, 0.1314, 0.2716], ["O", 0.2727, 0.1883, 0.0095], ["O", 0.6387, 0.6941, 0.869], ["Ta", 0.1243, 0.6261, 0.9238], ["Al", 0.8539, 0.3517, 0.4701], ["O", 0.0178, 0.0638, 0.6424], ["O", 0.4553, 0.1425, 0.8568], ["N", 0.4763, 0.949, 0.3274], ["O", 0.3683, 0.1573, 0.4156], ["N", 0.238, 0.0112, 0.2013], ["Ta", 0.0273, 0.3969, 0.7532], ["Ta", 0.5938, 0.6611, 0.1826], ["Al", 0.8725, 0.9513, 0.8187], ["O", 0.5019, 0.3378, 0.9655], ["Ta", 0.372, 0.3218, 0.3445], ["O", 0.0424, 0.4802, 0.9062], ["N", 0.4627, 0.2065, 0.2061], ["N", 0.4185, 0.7039, 0.2237], ["O", 0.1466, 0.3379, 0.6608], ["Al", 0.1398, 0.9092, 0.8389], ["O", 0.4386, 0.3127, 0.6433], ["O", 0.906, 0.8559, 0.7023], ["N", 0.6334, 0.2695, 0.7446], ["Ta", 0.5933, 0.2882, 0.5622], ["Ta", 0.7479, 0.2916, 0.8737], ["O", 0.0141, 0.866, 0.122], ["O", 0.8513, 0.1939, 0.5142], ["O", 0.5267, 0.573, 0.0492], ["O", 0.6955, 0.3203, 0.1404], ["Al", 0.4761, 0.3337, 0.806], ["O", 0.4832, 0.865, 0.5313], ["O", 0.1112, 0.0801, 0.426], ["Al", 0.3828, 0.6011, 0.7565], ["O", 0.8816, 0.669, 0.5243], ["O", 0.679, 0.7801, 0.6383], ["Ta", 0.4608, 0.784, 0.3792], ["N", 0.5995, 0.9191, 0.8481], ["O", 0.6822, 0.149, 0.9338], ["O", 0.9063, 0.6479, 0.0654], ["O", 0.7804, 0.1335, 0.2839], ["N", 0.2036, 0.6786, 0.0747], ["O", 0.5104, 0.3536, 0.4306], ["Al", 0.0716, 0.7299, 0.3852], ["N", 0.2082, 0.2812, 0.2666], ["O", 0.7256, 0.563, 0.2065], ["O", 0.7832, 0.0543, 0.7334], ["O", 0.2435, 0.4317, 0.0563], ["O", 0.1778, 0.8562, 0.6826], ["Al", 0.1539, 0.4085, 0.1866], ["Ta", 0.3303, 0.0601, 0.9313], ["Ta", 0.8206, 0.8148, 0.5708], ["Ta", 0.1179, 0.9674, 0.5569], ["N", 0.4205, 0.75, 0.727], ["O", 0.0116, 0.4411, 0.1448], ["Al", 0.9395, 0.7886, 0.0078], ["Ta", 0.4072, 0.0461, 0.2052], ["O", 0.0313, 0.8513, 0.4777], ["Al", 0.759, 0.0911, 0.4307], ["O", 0.2876, 0.4128, 0.4634], ["Al", 0.2958, 0.376, 0.651], ["O", 0.9488, 0.4218, 0.5704], ["O", 0.4991, 0.5018, 0.7999], ["O", 0.8772, 0.2446, 0.0114], ["Al", 0.6721, 0.8229, 0.953], ["O", 0.4409, 0.9917, 0.0556], ["O", 0.6488, 0.7893, 0.1027], ["Al", 0.5706, 0.7865, 0.75], ["O", 0.8209, 0.8668, 0.9429], ["N", 0.8703, 0.3765, 0.3092], ["O", 0.1004, 0.2754, 0.8833], ["O", 0.2926, 0.9651, 0.5364], ["O", 0.1772, 0.7938, 0.294], ["O", 0.2318, 0.0381, 0.8034], ["O", 0.716, 0.3885, 0.53], ["Ta", 0.3287, 0.5763, 0.1536], ["O", 0.2301, 0.9155, 0.98], ["O", 0.6062, 0.7136, 0.3536], ["O", 0.7175, 0.4484, 0.9151], ["Ta", 0.897, 0.5481, 0.2015], ["Ta", 0.8458, 0.2537, 0.1961], ["Al", 0.3356, 0.8266, 0.618], ["N", 0.6106, 0.1366, 0.4801], ["N", 0.0523, 0.7759, 0.8911], ["O", 0.3179, 0.3535, 0.8144], ["Ta", 0.4644, 0.0385, 0.492], ["O", 0.3081, 0.532, 0.6403], ["O", 0.2194, 0.5332, 0.2665], ["Ta", 0.6036, 0.0761, 0.7941]]}, "structure_after_r2scan": {"lattice_angstrom": [[11.532, 0.21, 0.16], [0.21, 11.018, 0.039], [0.16, 0.039, 11.438]], "sites_fractional": [["O", 0.1076, 0.6147, 0.4907], ["O", 0.9783, 0.5345, 0.7103], ["O", 0.9622, 0.646, 0.3026], ["O", 0.2979, 0.6247, 0.8961], ["N", 0.8997, 0.2622, 0.7744], ["O", 0.3321, 0.7142, 0.4842], ["Al", 0.2552, 0.579, 0.5135], ["Al", 0.5891, 0.5432, 0.9091], ["Ta", 0.1612, 0.8508, 0.1437], ["Al", 0.2189, 0.3399, 0.9357], ["Al", 0.9774, 0.1702, 0.9058], ["Al", 0.8819, 0.1515, 0.6521], ["Ta", 0.5317, 0.3217, 0.1203], ["N", 0.4597, 0.4465, 0.2159], ["O", 0.0046, 0.1587, 0.1865], ["O", 0.9968, 0.0124, 0.8734], ["Al", 0.9794, 0.5497, 0.5577], ["O", 0.7842, 0.937, 0.4737], ["O", 0.5054, 0.0551, 0.6543], ["Ta", 0.1331, 0.1375, 0.2787], ["O", 0.2721, 0.1977, 0.0064], ["O", 0.6353, 0.6893, 0.8705], ["Ta", 0.1511, 0.6232, 0.9557], ["Al", 0.8497, 0.3447, 0.4469], ["O", 0.0136, 0.0652, 0.6458], ["O", 0.4561, 0.1511, 0.8527], ["N", 0.4708, 0.9543, 0.33], ["O", 0.3682, 0.1788, 0.4316], ["N", 0.2362, 0.0128, 0.2091], ["Ta", 0.033, 0.3824, 0.7587], ["Ta", 0.6, 0.6629, 0.183], ["Al", 0.8732, 0.9433, 0.8128], ["O", 0.507, 0.349, 0.9614], ["Ta", 0.3666, 0.3493, 0.3438], ["O", 0.1084, 0.4717, 0.8836], ["N", 0.45, 0.2079, 0.2126], ["N", 0.4195, 0.713, 0.2287], ["O", 0.1491, 0.3343, 0.6576], ["Al", 0.1435, 0.9119, 0.8452], ["O", 0.4431, 0.3242, 0.6453], ["O", 0.9035, 0.8373, 0.7052], ["N", 0.6403, 0.2736, 0.734], ["Ta", 0.5912, 0.2993, 0.551], ["Ta", 0.7422, 0.2888, 0.864], ["O", 0.0047, 0.8725, 0.12], ["O", 0.8433, 0.1869, 0.5066], ["O", 0.5153, 0.5897, 0.0485], ["O", 0.6897, 0.2981, 0.1381], ["Al", 0.4697, 0.3335, 0.8064], ["O", 0.4808, 0.8675, 0.5307], ["O", 0.1046, 0.0828, 0.4304], ["Al", 0.3795, 0.6097, 0.7645], ["O", 0.8774, 0.6613, 0.5132], ["O", 0.6772, 0.7717, 0.6406], ["Ta", 0.4607, 0.7855, 0.3846], ["N", 0.6029, 0.9189, 0.8465], ["O", 0.6764, 0.1475, 0.9275], ["O", 0.9195, 0.6409, 0.06], ["O", 0.7863, 0.1144, 0.2812], ["N", 0.2059, 0.6803, 0.1086], ["O", 0.5037, 0.3714, 0.4284], ["Al", 0.0537, 0.7306, 0.3934], ["N", 0.2123, 0.2829, 0.2755], ["O", 0.7324, 0.5621, 0.1868], ["O", 0.7848, 0.0511, 0.7306], ["O", 0.2523, 0.4398, 0.0557], ["O", 0.1769, 0.8582, 0.687], ["Al", 0.1729, 0.4164, 0.1902], ["Ta", 0.3312, 0.0647, 0.9305], ["Ta", 0.8182, 0.8068, 0.5752], ["Ta", 0.1143, 0.9664, 0.5596], ["N", 0.4201, 0.7597, 0.7297], ["O", 0.0359, 0.4512, 0.1437], ["Al", 0.9459, 0.7864, 0.0064], ["Ta", 0.4005, 0.0451, 0.2028], ["O", 0.0194, 0.8529, 0.4912], ["Al", 0.7532, 0.0848, 0.4285], ["O", 0.2894, 0.4224, 0.4844], ["Al", 0.2958, 0.3814, 0.6519], ["O", 0.9619, 0.4031, 0.518], ["O", 0.4958, 0.5045, 0.7975], ["O", 0.8732, 0.2295, 0.0079], ["Al", 0.6771, 0.8184, 0.9494], ["O", 0.4376, 0.9907, 0.0537], ["O", 0.6497, 0.7931, 0.0997], ["Al", 0.5691, 0.7846, 0.7529], ["O", 0.8249, 0.8578, 0.9377], ["N", 0.8651, 0.3695, 0.2835], ["O", 0.0936, 0.2611, 0.8904], ["O", 0.2888, 0.9724, 0.5388], ["O", 0.1518, 0.8064, 0.3037], ["O", 0.2366, 0.0394, 0.8063], ["O", 0.7154, 0.3933, 0.5117], ["Ta", 0.3554, 0.5852, 0.1439], ["O", 0.225, 0.9243, 0.9888], ["O", 0.6064, 0.7123, 0.3482], ["O", 0.7145, 0.4471, 0.9167], ["Ta", 0.9047, 0.5423, 0.1984], ["Ta", 0.843, 0.2344, 0.1848], ["Al", 0.3367, 0.8344, 0.6191], ["N", 0.6064, 0.1431, 0.4722], ["N", 0.0742, 0.7663, 0.9042], ["O", 0.3135, 0.354, 0.8139], ["Ta", 0.4594, 0.0495, 0.4906], ["O", 0.2874, 0.5465, 0.6618], ["O", 0.2629, 0.5107, 0.2755], ["Ta", 0.6021, 0.0765, 0.7862]]}, "run_times": ["r²SCAN and HSE06 on the channel's crystal in our DFT code (8 atoms): 28 s on 16 vCPUs (AMD EPYC).", "melt, quench and vibrations of the glass with PET-MAD, 6 runs (107 atoms): 2,196 to 2,547 s each on 4 vCPUs (AMD EPYC).", "r²SCAN relaxation of the glass in our DFT code, 6 runs (107 atoms): 166 to 390 s each on 16 vCPUs (AMD EPYC, Intel Xeon).", "levels of the glass in our DFT code, once with HSE06 and twice with dielectric-dependent PBE0, 6 runs (107 atoms): 155 to 775 s each on 16 vCPUs (AMD EPYC, Intel Xeon).", "melt and quench of the insulator on the channel with PET-MAD, 10 runs (251 atoms): 882 to 6,106 s each on 16 vCPUs (AMD EPYC, Intel Xeon).", "r²SCAN relaxation of the stack in our DFT code, 10 runs (251 atoms): 221 to 434 s each on 16 vCPUs (AMD EPYC)."]}